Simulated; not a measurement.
{"series": "Capture at the levels of v_Si in zircon, ZrSiO₄", "what_changes": "the charge", "about": "These values are gathered from the members' own records, and the series may have further members that aren't given here. A pair of members is compared in the methods that have both. The methods disagree on it if two put it in opposite orders, each by more than any stated margin, and it's otherwise too close to tell if one is within that margin. Signs are counted likewise. A percentage is null where the mean size is within the margin. Agreement between methods doesn't show that they're right.", "quantities": [{"quantity": "the level above the valence band, in eV", "methods_and_checks": ["DFT, in supercells of 120 to 224 sites, with the screened hybrid HSE06, r²SCAN with 1/ε∞ of exact exchange (DD-r²SCAN), the middle-range hybrid HISS and plain r²SCAN. Each has its own band edges and its own curves, along the line between the two charges' minima. A small v is a vacancy. HSE06's levels passed their lab check, missing 55 measured ones, mostly in Si, Ge and GaN, by 0.13 eV on average (10% of the gap), while HISS's and r²SCAN's failed it. HSE06's differences within a host missed by 0.14 eV, nearly their own mean size, its only three in oxides were about 0.4 eV too shallow, and no gate oxide or silicon nitride was checked."], "members": [{"member": "(0/-1)", "note": "Its own record has further notes.", "HSE06": 2.28, "DD-r²SCAN": 2.93, "HISS": 2.82}, {"member": "(-3/-4)", "note": "-3 is never the stable charge. Its own record has further notes.", "HSE06": 2.78, "DD-r²SCAN": 3.58, "HISS": 3.53, "r²SCAN": 1.98}], "agreement": {"margin": 0.03, "all methods": {"on_each_member's_sign": {"agree": 2, "disagree": 0}, "on_each_pair's_order": {"disagree": 0}}, "DD-r²SCAN against HSE06": {"on_each_member's_sign": {"agree": 2, "disagree": 0}, "on_each_pair's_order": {"disagree": 0}, "mean_difference": 0.725, "mean_absolute_difference_as_percent_of_the_mean_size": 28.7, "mean_absolute_difference_in_changes_between_members_as_percent_of_their_mean_size": 30.0}, "HISS against HSE06": {"on_each_member's_sign": {"agree": 2, "disagree": 0}, "on_each_pair's_order": {"disagree": 0}, "mean_difference": 0.645, "mean_absolute_difference_as_percent_of_the_mean_size": 25.5, "mean_absolute_difference_in_changes_between_members_as_percent_of_their_mean_size": 42.0}}}, {"quantity": "the mean of the two charges' relaxation energies, in eV", "methods_and_checks": ["DFT, in supercells of 120 to 224 sites, with the screened hybrid HSE06, r²SCAN with 1/ε∞ of exact exchange (DD-r²SCAN), the middle-range hybrid HISS and plain r²SCAN. Each has its own band edges and its own curves, along the line between the two charges' minima. A small v is a vacancy. These missed their lab check: 20 in HSE06, mostly in GaN, were too large by 0.17 eV on average (53% of their mean), as an offset and not a factor, though changes within a host were good to 28%."], "members": [{"member": "(0/-1)", "note": "Its own record has further notes.", "HSE06": 1.46, "HISS": 1.64}, {"member": "(-3/-4)", "note": "-3 is never the stable charge. Its own record has further notes.", "HSE06": 1.6, "DD-r²SCAN": 1.74, "HISS": 1.81, "r²SCAN": 1.24}]}, {"quantity": "the classical barrier to capturing an electron, in eV, where the level is in the gap and the curves give one under 2.5", "methods_and_checks": ["DFT, in supercells of 120 to 224 sites, with the screened hybrid HSE06, r²SCAN with 1/ε∞ of exact exchange (DD-r²SCAN), the middle-range hybrid HISS and plain r²SCAN. Each has its own band edges and its own curves, along the line between the two charges' minima. A small v is a vacancy. These missed their lab check: half of 16 in HSE06 were 0.12 to 2.3 eV where the measured activation energy is under 0.09, so a high one doesn't show that the real capture is slow."], "members": [{"member": "(0/-1)", "note": "Its own record has further notes. HSE06's, DD-r²SCAN's and HISS's rest on an extended curve."}, {"member": "(-3/-4)", "note": "-3 is never the stable charge. Its own record has further notes."}]}, {"quantity": "the classical barrier to capturing a hole, in eV, where the level is in the gap and the curves give one under 2.5", "methods_and_checks": ["DFT, in supercells of 120 to 224 sites, with the screened hybrid HSE06, r²SCAN with 1/ε∞ of exact exchange (DD-r²SCAN), the middle-range hybrid HISS and plain r²SCAN. Each has its own band edges and its own curves, along the line between the two charges' minima. A small v is a vacancy. These missed their lab check: half of 16 in HSE06 were 0.12 to 2.3 eV where the measured activation energy is under 0.09, so a high one doesn't show that the real capture is slow."], "members": [{"member": "(0/-1)", "note": "Its own record has further notes. DD-r²SCAN's and HISS's rest on an extended curve."}, {"member": "(-3/-4)", "note": "-3 is never the stable charge. Its own record has further notes. HSE06's, DD-r²SCAN's and HISS's rest on an extended curve."}]}]}